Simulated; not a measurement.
{"material": "amorphous Dy₀.₆Ga₀.₄O₁.₅ on 4H-SiC", "family": "amorphous insulators on GaN and silicon carbide", "design": {"channel": "4H-SiC", "host": "Dy", "guest": "Ga", "share": 0.4, "nitrogen": 0}, "what": "one periodic stack of amorphous Dy₀.₆Ga₀.₄O₁.₅ and 4H-SiC(0001), with two interfaces", "formula": "Dy24Ga16C120H24O72Si120", "method": "Quenched from the melt with the learned potential PET-MAD, and partly relaxed in r²SCAN (our DFT code) with the channel's inner planes held. The barriers use this stack's line-up, HSE06 edges for the channel, and dielectric-dependent PBE0 edges for the vibrating glass. The channel is two mirrored halves, whose backs are capped with hydrogen and face each other across a gap.", "check_against_measurements": {"summary": "Barriers for holes were compared with 18 photoemission values from three groups, mostly of simple oxides on GaN. A change of insulator within one group's values was 0.63 eV off, against 1.03 eV for predicting no change, but among the metal oxides alone it was hardly better than predicting no change. Barriers for electrons failed the same check (1.6 eV off, no better than no change), and oxynitrides, the interface's own dipole and the other properties are unchecked.", "properties": {"barrier for holes": {"bar": "missed, with an error in a change of 0.63 eV, where 0.5 was allowed and predicting no change gives 1.03", "least_change_taken_as_resolved": "0.65 eV"}}, "failed": {"barrier for electrons": "an error in a change of 1.63 eV, against a bar of 0.50 and 1.60 for predicting no change"}}, "known_limit": "Against 12 measured cases on GaN and SiC, ten of this method's conduction edges were within about 0.8 eV, as often high as low. MgO's was about 3 eV too low, and that of an oxide of Al and Ti 1.5 eV too high. So a change in the barrier for electrons between insulators was no better than predicting none. Where our DFT code holds a lanthanide's 4f shell in the core, it uses pslibrary's PAW files with an added f projector. That projector was set by agreement with VASP, so a repeat in VASP isn't wholly independent.", "caveats": ["The learned potential treated Dy as Y. DFT has Dy with its 4f shell in the core, so the edges leave out any 4f levels.", "By our own rule, a cell is partly crystallised if its cations' strongest Bragg peak is over half a perfect crystal's. Glassy ones have 0.15 to 0.4 of it, and some lie between.", "The hybrid's gaps of these glasses can miss those of real films by about 2 eV either way. Silica's is 9.9 eV against a measured 8.9 (Afanas'ev and Stesmans, 2000), and MgO's barriers on GaN are 2.3 eV for holes and 0.1 for electrons, against a measured 1.2 and 2.8 (Supardan and colleagues, 2019)."], "quench_ps": 13.8, "partly_crystallised": false, "strongest_bragg_peak_of_the_cations": 0.263, "barriers_ev": {"electrons": -0.616, "holes": 2.812}, "r2scan_gap_at_one_k_point_ev": 1.831, "largest_force_left_ev_angstrom": 0.102, "structure_from_learned_potential": {"lattice_angstrom": [[9.228, 5.328, 0.0], [-9.228, 5.328, 0.0], [0.0, 0.0, 45.431]], "sites_fractional": [["Si", 0.0039, 0.4995, 0.6036], ["Si", 0.1611, 0.8279, 0.6031], ["Si", 0.9969, 0.9949, 0.6031], ["Si", 0.1675, 0.3373, 0.6024], ["Si", 0.3359, 0.6679, 0.6014], ["Si", 0.3289, 0.1639, 0.6051], ["Si", 0.4994, 0.5004, 0.6052], ["Si", 0.6621, 0.8314, 0.602], ["Si", 0.4974, 0.9991, 0.6026], ["Si", 0.6678, 0.3352, 0.6054], ["Si", 0.8318, 0.6673, 0.6026], ["Si", 0.8369, 0.1671, 0.6045], ["C", 0.1674, 0.6656, 0.5889], ["C", 0.3303, 0.9988, 0.5901], ["C", 0.1643, 0.1655, 0.5903], ["C", 0.3355, 0.5007, 0.5889], ["C", 0.4995, 0.8356, 0.5882], ["C", 0.4988, 0.3316, 0.5913], ["C", 0.6642, 0.6653, 0.5893], ["C", 0.832, 0.9989, 0.5898], ["C", 0.6677, 0.1676, 0.5911], ["C", 0.8339, 0.4996, 0.5904], ["C", 0.998, 0.8317, 0.5886], ["C", 0.9989, 0.3321, 0.589], ["Si", 0.1665, 0.6663, 0.5476], ["Si", 0.3327, 0.0001, 0.5481], ["Si", 0.1664, 0.1663, 0.5483], ["Si", 0.334, 0.5, 0.5477], ["Si", 0.4999, 0.8339, 0.5472], ["Si", 0.4998, 0.333, 0.5488], ["Si", 0.6659, 0.666, 0.5479], ["Si", 0.8333, 0.0001, 0.548], ["Si", 0.6671, 0.1673, 0.5485], ["Si", 0.8332, 0.4996, 0.5484], ["Si", 0.9996, 0.8331, 0.5475], ["Si", 0.9995, 0.333, 0.5478], ["C", 0.1667, 0.5, 0.5341], ["C", 0.3333, 0.8333, 0.5341], ["C", 0.1667, 1.0, 0.5341], ["C", 0.3333, 0.3333, 0.5341], ["C", 0.5, 0.6667, 0.5341], ["C", 0.5, 0.1667, 0.5341], ["C", 0.6667, 0.5, 0.5341], ["C", 0.8333, 0.8333, 0.5341], ["C", 0.6667, 1.0, 0.5341], ["C", 0.8333, 0.3333, 0.5341], ["C", 0.0, 0.6667, 0.5341], ["C", 0.0, 0.1667, 0.5341], ["Si", 0.1667, 0.5, 0.4924], ["Si", 0.3333, 0.8333, 0.4924], ["Si", 0.1667, 1.0, 0.4924], ["Si", 0.3333, 0.3333, 0.4924], ["Si", 0.5, 0.6667, 0.4924], ["Si", 0.5, 0.1667, 0.4924], ["Si", 0.6667, 0.5, 0.4924], ["Si", 0.8333, 0.8333, 0.4924], ["Si", 0.6667, 1.0, 0.4924], ["Si", 0.8333, 0.3333, 0.4924], ["Si", 0.0, 0.6667, 0.4924], ["Si", 0.0, 0.1667, 0.4924], ["C", 0.1667, 0.6667, 0.4785], ["C", 0.3333, 0.0, 0.4785], ["C", 0.1667, 0.1667, 0.4785], ["C", 0.3333, 0.5, 0.4785], ["C", 0.5, 0.8333, 0.4785], ["C", 0.5, 0.3333, 0.4785], ["C", 0.6667, 0.6667, 0.4785], ["C", 0.8333, 0.0, 0.4785], ["C", 0.6667, 0.1667, 0.4785], ["C", 0.8333, 0.5, 0.4785], ["C", 0.0, 0.8333, 0.4785], ["C", 0.0, 0.3333, 0.4785], ["Si", 0.1667, 0.6667, 0.4369], ["Si", 0.3333, 0.0, 0.4369], ["Si", 0.1667, 0.1667, 0.4369], ["Si", 0.3333, 0.5, 0.4369], ["Si", 0.5, 0.8333, 0.4369], ["Si", 0.5, 0.3333, 0.4369], ["Si", 0.6667, 0.6667, 0.4369], ["Si", 0.8333, 0.0, 0.4369], ["Si", 0.6667, 0.1667, 0.4369], ["Si", 0.8333, 0.5, 0.4369], ["Si", 0.0, 0.8333, 0.4369], ["Si", 0.0, 0.3333, 0.4369], ["C", 1.0, 0.5, 0.4232], ["C", 0.1667, 0.8333, 0.4232], ["C", 0.0, 0.0, 0.4232], ["C", 0.1667, 0.3333, 0.4232], ["C", 0.3333, 0.6667, 0.4232], ["C", 0.3333, 0.1667, 0.4232], ["C", 0.5, 0.5, 0.4232], ["C", 0.6667, 0.8333, 0.4232], ["C", 0.5, 1.0, 0.4232], ["C", 0.6667, 0.3333, 0.4232], ["C", 0.8333, 0.6667, 0.4232], ["C", 0.8333, 0.1667, 0.4232], ["Si", 1.0, 0.5, 0.3815], ["Si", 0.1667, 0.8333, 0.3815], ["Si", 0.0, 0.0, 0.3815], ["Si", 0.1667, 0.3333, 0.3815], ["Si", 0.3333, 0.6667, 0.3815], ["Si", 0.3333, 0.1667, 0.3815], ["Si", 0.5, 0.5, 0.3815], ["Si", 0.6667, 0.8333, 0.3815], ["Si", 0.5, 1.0, 0.3815], ["Si", 0.6667, 0.3333, 0.3815], ["Si", 0.8333, 0.6667, 0.3815], ["Si", 0.8333, 0.1667, 0.3815], ["C", 0.1667, 0.6667, 0.3676], ["C", 0.3333, 0.0, 0.3676], ["C", 0.1667, 0.1667, 0.3676], ["C", 0.3333, 0.5, 0.3676], ["C", 0.5, 0.8333, 0.3676], ["C", 0.5, 0.3333, 0.3676], ["C", 0.6667, 0.6667, 0.3676], ["C", 0.8333, 0.0, 0.3676], ["C", 0.6667, 0.1667, 0.3676], ["C", 0.8333, 0.5, 0.3676], ["C", 0.0, 0.8333, 0.3676], ["C", 0.0, 0.3333, 0.3676], ["H", 0.1667, 0.6667, 0.3441], ["H", 0.3333, 0.0, 0.3441], ["H", 0.1667, 0.1667, 0.3441], ["H", 0.3333, 0.5, 0.3441], ["H", 0.5, 0.8333, 0.3441], ["H", 0.5, 0.3333, 0.3441], ["H", 0.6667, 0.6667, 0.3441], ["H", 0.8333, 0.0, 0.3441], ["H", 0.6667, 0.1667, 0.3441], ["H", 0.8333, 0.5, 0.3441], ["H", 0.0, 0.8333, 0.3441], ["H", 0.0, 0.3333, 0.3441], ["Si", 0.0026, 0.5054, 0.9998], ["Si", 0.169, 0.8389, 0.0012], ["Si", 0.002, 0.0029, 0.0004], ["Si", 0.1643, 0.3313, 0.9984], ["Si", 0.3375, 0.6683, 0.9978], ["Si", 0.3294, 0.1668, 0.0003], ["Si", 0.5001, 0.5, 0.9975], ["Si", 0.6683, 0.8383, 0.9982], ["Si", 0.4991, 0.0034, 0.9989], ["Si", 0.6658, 0.3383, 0.0023], ["Si", 0.8356, 0.6726, 0.9979], ["Si", 0.8358, 0.178, 0.002], ["C", 0.1708, 0.6704, 0.0128], ["C", 0.3352, 0.0035, 0.0142], ["C", 0.1655, 0.1682, 0.0145], ["C", 0.3337, 0.5001, 0.0118], ["C", 0.5016, 0.8365, 0.0127], ["C", 0.4976, 0.3354, 0.0138], ["C", 0.6667, 0.6694, 0.0118], ["C", 0.8339, 0.0052, 0.0128], ["C", 0.6644, 0.1691, 0.0146], ["C", 0.8352, 0.5058, 0.0136], ["C", 0.9997, 0.8353, 0.014], ["C", 0.004, 0.34, 0.0144], ["Si", 0.1677, 0.667, 0.0549], ["Si", 0.334, 0.0007, 0.0555], ["Si", 0.1664, 0.167, 0.0555], ["Si", 0.3335, 0.5, 0.0543], ["Si", 0.5002, 0.8337, 0.0547], ["Si", 0.4992, 0.334, 0.0553], ["Si", 0.6664, 0.6669, 0.0544], ["Si", 0.8332, 0.0005, 0.0551], ["Si", 0.6657, 0.1665, 0.0558], ["Si", 0.834, 0.5016, 0.0553], ["Si", 0.9996, 0.8333, 0.0554], ["Si", 0.0013, 0.3348, 0.0555], ["C", 0.1667, 0.5, 0.0692], ["C", 0.3333, 0.8333, 0.0692], ["C", 0.1667, 1.0, 0.0692], ["C", 0.3333, 0.3333, 0.0692], ["C", 0.5, 0.6667, 0.0692], ["C", 0.5, 0.1667, 0.0692], ["C", 0.6667, 0.5, 0.0692], ["C", 0.8333, 0.8333, 0.0692], ["C", 0.6667, 1.0, 0.0692], ["C", 0.8333, 0.3333, 0.0692], ["C", 0.0, 0.6667, 0.0692], ["C", 0.0, 0.1667, 0.0692], ["Si", 0.1667, 0.5, 0.1108], ["Si", 0.3333, 0.8333, 0.1108], ["Si", 0.1667, 1.0, 0.1108], ["Si", 0.3333, 0.3333, 0.1108], ["Si", 0.5, 0.6667, 0.1108], ["Si", 0.5, 0.1667, 0.1108], ["Si", 0.6667, 0.5, 0.1108], ["Si", 0.8333, 0.8333, 0.1108], ["Si", 0.6667, 1.0, 0.1108], ["Si", 0.8333, 0.3333, 0.1108], ["Si", 0.0, 0.6667, 0.1108], ["Si", 0.0, 0.1667, 0.1108], ["C", 0.1667, 0.6667, 0.1247], ["C", 0.3333, 0.0, 0.1247], ["C", 0.1667, 0.1667, 0.1247], ["C", 0.3333, 0.5, 0.1247], ["C", 0.5, 0.8333, 0.1247], ["C", 0.5, 0.3333, 0.1247], ["C", 0.6667, 0.6667, 0.1247], ["C", 0.8333, 0.0, 0.1247], ["C", 0.6667, 0.1667, 0.1247], ["C", 0.8333, 0.5, 0.1247], ["C", 0.0, 0.8333, 0.1247], ["C", 0.0, 0.3333, 0.1247], ["Si", 0.1667, 0.6667, 0.1663], ["Si", 0.3333, 0.0, 0.1663], ["Si", 0.1667, 0.1667, 0.1663], ["Si", 0.3333, 0.5, 0.1663], ["Si", 0.5, 0.8333, 0.1663], ["Si", 0.5, 0.3333, 0.1663], ["Si", 0.6667, 0.6667, 0.1663], ["Si", 0.8333, 0.0, 0.1663], ["Si", 0.6667, 0.1667, 0.1663], ["Si", 0.8333, 0.5, 0.1663], ["Si", 0.0, 0.8333, 0.1663], ["Si", 0.0, 0.3333, 0.1663], ["C", 1.0, 0.5, 0.18], ["C", 0.1667, 0.8333, 0.18], ["C", 0.0, 0.0, 0.18], ["C", 0.1667, 0.3333, 0.18], ["C", 0.3333, 0.6667, 0.18], ["C", 0.3333, 0.1667, 0.18], ["C", 0.5, 0.5, 0.18], ["C", 0.6667, 0.8333, 0.18], ["C", 0.5, 1.0, 0.18], ["C", 0.6667, 0.3333, 0.18], ["C", 0.8333, 0.6667, 0.18], ["C", 0.8333, 0.1667, 0.18], ["Si", 1.0, 0.5, 0.2217], ["Si", 0.1667, 0.8333, 0.2217], ["Si", 0.0, 0.0, 0.2217], ["Si", 0.1667, 0.3333, 0.2217], ["Si", 0.3333, 0.6667, 0.2217], ["Si", 0.3333, 0.1667, 0.2217], ["Si", 0.5, 0.5, 0.2217], ["Si", 0.6667, 0.8333, 0.2217], ["Si", 0.5, 1.0, 0.2217], ["Si", 0.6667, 0.3333, 0.2217], ["Si", 0.8333, 0.6667, 0.2217], ["Si", 0.8333, 0.1667, 0.2217], ["C", 0.1667, 0.6667, 0.2356], ["C", 0.3333, 0.0, 0.2356], ["C", 0.1667, 0.1667, 0.2356], ["C", 0.3333, 0.5, 0.2356], ["C", 0.5, 0.8333, 0.2356], ["C", 0.5, 0.3333, 0.2356], ["C", 0.6667, 0.6667, 0.2356], ["C", 0.8333, 0.0, 0.2356], ["C", 0.6667, 0.1667, 0.2356], ["C", 0.8333, 0.5, 0.2356], ["C", 0.0, 0.8333, 0.2356], ["C", 0.0, 0.3333, 0.2356], ["H", 0.1667, 0.6667, 0.2591], ["H", 0.3333, 0.0, 0.2591], ["H", 0.1667, 0.1667, 0.2591], ["H", 0.3333, 0.5, 0.2591], ["H", 0.5, 0.8333, 0.2591], ["H", 0.5, 0.3333, 0.2591], ["H", 0.6667, 0.6667, 0.2591], ["H", 0.8333, 0.0, 0.2591], ["H", 0.6667, 0.1667, 0.2591], ["H", 0.8333, 0.5, 0.2591], ["H", 0.0, 0.8333, 0.2591], ["H", 0.0, 0.3333, 0.2591], ["O", 0.3544, 0.6775, 0.6374], ["Ga", 0.1001, 0.1594, 0.9379], ["O", 0.8464, 0.1682, 0.6412], ["Dy", 0.2426, 0.7265, 0.7312], ["O", 0.5333, 0.8896, 0.9063], ["Dy", 0.8752, 0.5379, 0.6689], ["O", 0.2569, 0.2429, 0.9085], ["O", 0.2501, 0.1861, 0.7633], ["O", 0.8337, 0.2046, 0.9665], ["O", 0.5529, 0.4588, 0.8997], ["O", 0.2316, 0.3205, 0.6918], ["O", 0.0616, 0.5578, 0.6975], ["Ga", 0.2687, 0.9389, 0.7977], ["O", 0.9952, 0.5724, 0.7523], ["O", 0.3176, 0.1544, 0.6416], ["O", 0.4431, 0.1451, 0.8836], ["Ga", 0.3063, 0.4727, 0.8205], ["Ga", 0.4932, 0.8342, 0.6611], ["O", 0.3977, 0.6615, 0.8347], ["O", 0.4873, 0.3791, 0.7218], ["O", 0.1745, 0.8511, 0.9652], ["Ga", 0.95, 0.4188, 0.7259], ["O", 0.5809, 0.2514, 0.785], ["O", 0.7391, 0.5597, 0.7716], ["O", 0.7222, 0.2762, 0.9145], ["Ga", 0.7377, 0.4336, 0.7988], ["O", 0.2811, 0.8023, 0.8778], ["O", 0.0573, 0.3637, 0.7483], ["Dy", 0.5007, 0.9902, 0.8675], ["O", 0.3708, 0.5765, 0.8965], ["O", 0.2324, 0.6723, 0.7818], ["O", 0.6378, 0.933, 0.6895], ["O", 0.6767, 0.3387, 0.6425], ["Ga", 0.4029, 0.7684, 0.801], ["Ga", 0.2081, 0.0142, 0.7473], ["Dy", 0.2231, 0.5334, 0.6725], ["O", 0.3209, 0.164, 0.9646], ["O", 0.5064, 0.4939, 0.9609], ["O", 0.8295, 0.672, 0.6385], ["Ga", 0.0141, 0.8242, 0.9419], ["O", 0.0752, 0.7199, 0.9173], ["Dy", 0.8015, 0.8203, 0.6697], ["Ga", 0.2828, 0.6342, 0.8696], ["O", 0.7643, 0.7963, 0.8918], ["O", 0.0868, 0.522, 0.8645], ["O", 0.0169, 0.5014, 0.6393], ["O", 0.4986, 0.4989, 0.641], ["Ga", 0.3674, 0.4072, 0.8868], ["O", 0.8245, 0.8543, 0.7641], ["Dy", 0.5711, 0.6688, 0.9274], ["Ga", 0.8339, 0.3657, 0.9471], ["Dy", 0.7427, 0.9646, 0.734], ["O", 0.7802, 0.3405, 0.7037], ["O", 0.0085, 0.9967, 0.9643], ["Ga", 0.0542, 0.6785, 0.8779], ["O", 0.0898, 0.8797, 0.7786], ["O", 0.8209, 0.6698, 0.699], ["O", 0.0622, 0.9718, 0.9123], ["Dy", 0.6462, 0.6811, 0.7915], ["O", 0.3244, 0.3511, 0.8475], ["O", 0.8816, 0.3915, 0.8042], ["O", 0.1681, 0.351, 0.638], ["O", 0.6679, 0.3457, 0.9662], ["Dy", 0.2068, 0.0645, 0.872], ["O", 0.4968, 0.0035, 0.9623], ["O", 0.708, 0.1333, 0.7481], ["O", 0.8499, 0.5696, 0.8715], ["O", 0.4225, 0.9368, 0.8183], ["O", 0.9853, 0.9843, 0.6396], ["Dy", 0.6648, 0.3571, 0.8715], ["O", 0.0427, 0.8337, 0.8578], ["Dy", 0.0369, 0.1671, 0.6675], ["O", 0.143, 0.8898, 0.716], ["O", 0.4948, 0.9925, 0.6397], ["Dy", 0.976, 0.9793, 0.8089], ["Dy", 0.9444, 0.2693, 0.842], ["O", 0.3635, 0.9869, 0.7594], ["Dy", 0.9113, 0.7237, 0.7431], ["O", 0.9966, 0.5067, 0.9635], ["Dy", 0.3089, 0.809, 0.9333], ["Dy", 0.2734, 0.9567, 0.6725], ["Dy", 0.409, 0.28, 0.8045], ["Dy", 0.5687, 0.2356, 0.7356], ["O", 0.5717, 0.8449, 0.7803], ["O", 0.9217, 0.1241, 0.9165], ["O", 0.246, 0.0681, 0.822], ["Ga", 0.8363, 0.7286, 0.8617], ["O", 0.6698, 0.8462, 0.9614], ["O", 0.15, 0.3125, 0.963], ["O", 0.3355, 0.8002, 0.6856], ["O", 0.6197, 0.4353, 0.8286], ["O", 0.9136, 0.0082, 0.7012], ["Ga", 0.9136, 0.9864, 0.892], ["Dy", 0.2962, 0.3935, 0.7384], ["Dy", 0.4867, 0.2843, 0.9347], ["O", 0.4755, 0.1442, 0.6918], ["O", 0.0045, 0.0856, 0.8571], ["Dy", 0.6673, 0.0962, 0.7953], ["O", 0.3499, 0.6746, 0.9616], ["O", 0.7917, 0.7827, 0.827], ["Ga", 0.057, 0.4772, 0.7819], ["O", 0.1473, 0.8185, 0.6383], ["O", 0.3298, 0.5927, 0.7187], ["O", 0.4137, 0.4828, 0.7875], ["O", 0.8686, 0.1057, 0.8065], ["Dy", 0.671, 0.1557, 0.6707], ["O", 0.7013, 0.1801, 0.8477], ["Dy", 0.4413, 0.3361, 0.6747], ["O", 0.6465, 0.8269, 0.6381], ["O", 0.1219, 0.3906, 0.81], ["O", 0.8458, 0.69, 0.9616], ["Dy", 0.6982, 0.042, 0.9354]]}, "structure_after_r2scan": {"lattice_angstrom": [[9.228, 5.328, 0.0], [-9.228, 5.328, 0.0], [0.0, 0.0, 45.431]], "sites_fractional": [["Si", 0.0052, 0.499, 0.6036], ["Si", 0.162, 0.8272, 0.6035], ["Si", 0.9973, 0.994, 0.603], ["Si", 0.1679, 0.3363, 0.6024], ["Si", 0.336, 0.667, 0.6013], ["Si", 0.3289, 0.1616, 0.6051], ["Si", 0.4995, 0.5003, 0.6049], ["Si", 0.6629, 0.8304, 0.602], ["Si", 0.4975, 0.9978, 0.603], ["Si", 0.6677, 0.3338, 0.6057], ["Si", 0.8323, 0.6662, 0.6026], ["Si", 0.8365, 0.1662, 0.6047], ["C", 0.1679, 0.6652, 0.5889], ["C", 0.3311, 0.9976, 0.5903], ["C", 0.1649, 0.1647, 0.5905], ["C", 0.3352, 0.5, 0.5888], ["C", 0.5001, 0.835, 0.5884], ["C", 0.499, 0.3308, 0.5917], ["C", 0.6651, 0.6648, 0.5893], ["C", 0.8323, 0.9985, 0.59], ["C", 0.6674, 0.1664, 0.5915], ["C", 0.8343, 0.4983, 0.5907], ["C", 0.9989, 0.8311, 0.5888], ["C", 0.999, 0.331, 0.5892], ["Si", 0.1666, 0.6663, 0.5477], ["Si", 0.3328, 0.9996, 0.5482], ["Si", 0.1664, 0.1661, 0.5483], ["Si", 0.3339, 0.4999, 0.5476], ["Si", 0.4999, 0.8338, 0.5472], ["Si", 0.4999, 0.3328, 0.5489], ["Si", 0.666, 0.666, 0.5478], ["Si", 0.8333, 0.0, 0.548], ["Si", 0.667, 0.167, 0.5486], ["Si", 0.8333, 0.4993, 0.5484], ["Si", 0.9998, 0.833, 0.5477], ["Si", 0.9994, 0.3327, 0.5479], ["C", 0.1667, 0.5, 0.5341], ["C", 0.3333, 0.8333, 0.5341], ["C", 0.1667, 1.0, 0.5341], ["C", 0.3333, 0.3333, 0.5341], ["C", 0.5, 0.6667, 0.5341], ["C", 0.5, 0.1667, 0.5341], ["C", 0.6667, 0.5, 0.5341], ["C", 0.8333, 0.8333, 0.5341], ["C", 0.6667, 1.0, 0.5341], ["C", 0.8333, 0.3333, 0.5341], ["C", 0.0, 0.6667, 0.5341], ["C", 0.0, 0.1667, 0.5341], ["Si", 0.1667, 0.5, 0.4924], ["Si", 0.3333, 0.8333, 0.4924], ["Si", 0.1667, 1.0, 0.4924], ["Si", 0.3333, 0.3333, 0.4924], ["Si", 0.5, 0.6667, 0.4924], ["Si", 0.5, 0.1667, 0.4924], ["Si", 0.6667, 0.5, 0.4924], ["Si", 0.8333, 0.8333, 0.4924], ["Si", 0.6667, 1.0, 0.4924], ["Si", 0.8333, 0.3333, 0.4924], ["Si", 0.0, 0.6667, 0.4924], ["Si", 0.0, 0.1667, 0.4924], ["C", 0.1667, 0.6667, 0.4785], ["C", 0.3333, 0.0, 0.4785], ["C", 0.1667, 0.1667, 0.4785], ["C", 0.3333, 0.5, 0.4785], ["C", 0.5, 0.8333, 0.4785], ["C", 0.5, 0.3333, 0.4785], ["C", 0.6667, 0.6667, 0.4785], ["C", 0.8333, 0.0, 0.4785], ["C", 0.6667, 0.1667, 0.4785], ["C", 0.8333, 0.5, 0.4785], ["C", 0.0, 0.8333, 0.4785], ["C", 0.0, 0.3333, 0.4785], ["Si", 0.1667, 0.6667, 0.4369], ["Si", 0.3333, 0.0, 0.4369], ["Si", 0.1667, 0.1667, 0.4369], ["Si", 0.3333, 0.5, 0.4369], ["Si", 0.5, 0.8333, 0.4369], ["Si", 0.5, 0.3333, 0.4369], ["Si", 0.6667, 0.6667, 0.4369], ["Si", 0.8333, 0.0, 0.4369], ["Si", 0.6667, 0.1667, 0.4369], ["Si", 0.8333, 0.5, 0.4369], ["Si", 0.0, 0.8333, 0.4369], ["Si", 0.0, 0.3333, 0.4369], ["C", 1.0, 0.5, 0.4232], ["C", 0.1667, 0.8333, 0.4232], ["C", 0.0, 0.0, 0.4232], ["C", 0.1667, 0.3333, 0.4232], ["C", 0.3333, 0.6667, 0.4232], ["C", 0.3333, 0.1667, 0.4232], ["C", 0.5, 0.5, 0.4232], ["C", 0.6667, 0.8333, 0.4232], ["C", 0.5, 1.0, 0.4232], ["C", 0.6667, 0.3333, 0.4232], ["C", 0.8333, 0.6667, 0.4232], ["C", 0.8333, 0.1667, 0.4232], ["Si", 1.0, 0.5, 0.3815], ["Si", 0.1667, 0.8333, 0.3815], ["Si", 0.0, 0.0, 0.3815], ["Si", 0.1667, 0.3333, 0.3815], ["Si", 0.3333, 0.6667, 0.3815], ["Si", 0.3333, 0.1667, 0.3815], ["Si", 0.5, 0.5, 0.3815], ["Si", 0.6667, 0.8333, 0.3815], ["Si", 0.5, 1.0, 0.3815], ["Si", 0.6667, 0.3333, 0.3815], ["Si", 0.8333, 0.6667, 0.3815], ["Si", 0.8333, 0.1667, 0.3815], ["C", 0.1667, 0.6667, 0.3676], ["C", 0.3333, 0.0, 0.3676], ["C", 0.1667, 0.1667, 0.3676], ["C", 0.3333, 0.5, 0.3676], ["C", 0.5, 0.8333, 0.3676], ["C", 0.5, 0.3333, 0.3676], ["C", 0.6667, 0.6667, 0.3676], ["C", 0.8333, 0.0, 0.3676], ["C", 0.6667, 0.1667, 0.3676], ["C", 0.8333, 0.5, 0.3676], ["C", 0.0, 0.8333, 0.3676], ["C", 0.0, 0.3333, 0.3676], ["H", 0.1667, 0.6667, 0.3441], ["H", 0.3333, 0.0, 0.3441], ["H", 0.1667, 0.1667, 0.3441], ["H", 0.3333, 0.5, 0.3441], ["H", 0.5, 0.8333, 0.3441], ["H", 0.5, 0.3333, 0.3441], ["H", 0.6667, 0.6667, 0.3441], ["H", 0.8333, 0.0, 0.3441], ["H", 0.6667, 0.1667, 0.3441], ["H", 0.8333, 0.5, 0.3441], ["H", 0.0, 0.8333, 0.3441], ["H", 0.0, 0.3333, 0.3441], ["Si", 0.0013, 0.5021, 0.9999], ["Si", 0.1677, 0.8363, 0.001], ["Si", 0.0017, 0.0007, 0.0002], ["Si", 0.163, 0.3291, 0.9985], ["Si", 0.337, 0.6657, 0.9979], ["Si", 0.3281, 0.164, 0.0006], ["Si", 0.4995, 0.4977, 0.9979], ["Si", 0.6673, 0.836, 0.9982], ["Si", 0.4975, 0.0007, 0.999], ["Si", 0.6669, 0.3361, 0.0026], ["Si", 0.8345, 0.6697, 0.9984], ["Si", 0.8351, 0.1743, 0.002], ["C", 0.17, 0.6682, 0.0126], ["C", 0.3337, 0.0008, 0.0142], ["C", 0.1647, 0.1665, 0.0144], ["C", 0.3328, 0.4979, 0.0119], ["C", 0.5007, 0.8344, 0.0127], ["C", 0.4978, 0.3331, 0.0137], ["C", 0.6659, 0.6674, 0.0119], ["C", 0.8337, 0.0025, 0.0127], ["C", 0.6641, 0.1666, 0.0144], ["C", 0.835, 0.504, 0.014], ["C", 0.9995, 0.8335, 0.0139], ["C", 0.0028, 0.3372, 0.0144], ["Si", 0.1675, 0.6666, 0.0549], ["Si", 0.3337, 0.0001, 0.0555], ["Si", 0.1661, 0.1666, 0.0555], ["Si", 0.3332, 0.4994, 0.0544], ["Si", 0.5, 0.8334, 0.0547], ["Si", 0.4991, 0.3335, 0.0554], ["Si", 0.6662, 0.6666, 0.0545], ["Si", 0.8332, 0.0001, 0.055], ["Si", 0.6655, 0.1659, 0.0557], ["Si", 0.834, 0.5013, 0.0554], ["Si", 0.9997, 0.8331, 0.0553], ["Si", 0.001, 0.3343, 0.0555], ["C", 0.1667, 0.5, 0.0692], ["C", 0.3333, 0.8333, 0.0692], ["C", 0.1667, 1.0, 0.0692], ["C", 0.3333, 0.3333, 0.0692], ["C", 0.5, 0.6667, 0.0692], ["C", 0.5, 0.1667, 0.0692], ["C", 0.6667, 0.5, 0.0692], ["C", 0.8333, 0.8333, 0.0692], ["C", 0.6667, 1.0, 0.0692], ["C", 0.8333, 0.3333, 0.0692], ["C", 0.0, 0.6667, 0.0692], ["C", 0.0, 0.1667, 0.0692], ["Si", 0.1667, 0.5, 0.1108], ["Si", 0.3333, 0.8333, 0.1108], ["Si", 0.1667, 1.0, 0.1108], ["Si", 0.3333, 0.3333, 0.1108], ["Si", 0.5, 0.6667, 0.1108], ["Si", 0.5, 0.1667, 0.1108], ["Si", 0.6667, 0.5, 0.1108], ["Si", 0.8333, 0.8333, 0.1108], ["Si", 0.6667, 1.0, 0.1108], ["Si", 0.8333, 0.3333, 0.1108], ["Si", 0.0, 0.6667, 0.1108], ["Si", 0.0, 0.1667, 0.1108], ["C", 0.1667, 0.6667, 0.1247], ["C", 0.3333, 0.0, 0.1247], ["C", 0.1667, 0.1667, 0.1247], ["C", 0.3333, 0.5, 0.1247], ["C", 0.5, 0.8333, 0.1247], ["C", 0.5, 0.3333, 0.1247], ["C", 0.6667, 0.6667, 0.1247], ["C", 0.8333, 0.0, 0.1247], ["C", 0.6667, 0.1667, 0.1247], ["C", 0.8333, 0.5, 0.1247], ["C", 0.0, 0.8333, 0.1247], ["C", 0.0, 0.3333, 0.1247], ["Si", 0.1667, 0.6667, 0.1663], ["Si", 0.3333, 0.0, 0.1663], ["Si", 0.1667, 0.1667, 0.1663], ["Si", 0.3333, 0.5, 0.1663], ["Si", 0.5, 0.8333, 0.1663], ["Si", 0.5, 0.3333, 0.1663], ["Si", 0.6667, 0.6667, 0.1663], ["Si", 0.8333, 0.0, 0.1663], ["Si", 0.6667, 0.1667, 0.1663], ["Si", 0.8333, 0.5, 0.1663], ["Si", 0.0, 0.8333, 0.1663], ["Si", 0.0, 0.3333, 0.1663], ["C", 1.0, 0.5, 0.18], ["C", 0.1667, 0.8333, 0.18], ["C", 0.0, 0.0, 0.18], ["C", 0.1667, 0.3333, 0.18], ["C", 0.3333, 0.6667, 0.18], ["C", 0.3333, 0.1667, 0.18], ["C", 0.5, 0.5, 0.18], ["C", 0.6667, 0.8333, 0.18], ["C", 0.5, 1.0, 0.18], ["C", 0.6667, 0.3333, 0.18], ["C", 0.8333, 0.6667, 0.18], ["C", 0.8333, 0.1667, 0.18], ["Si", 1.0, 0.5, 0.2217], ["Si", 0.1667, 0.8333, 0.2217], ["Si", 0.0, 0.0, 0.2217], ["Si", 0.1667, 0.3333, 0.2217], ["Si", 0.3333, 0.6667, 0.2217], ["Si", 0.3333, 0.1667, 0.2217], ["Si", 0.5, 0.5, 0.2217], ["Si", 0.6667, 0.8333, 0.2217], ["Si", 0.5, 1.0, 0.2217], ["Si", 0.6667, 0.3333, 0.2217], ["Si", 0.8333, 0.6667, 0.2217], ["Si", 0.8333, 0.1667, 0.2217], ["C", 0.1667, 0.6667, 0.2356], ["C", 0.3333, 0.0, 0.2356], ["C", 0.1667, 0.1667, 0.2356], ["C", 0.3333, 0.5, 0.2356], ["C", 0.5, 0.8333, 0.2356], ["C", 0.5, 0.3333, 0.2356], ["C", 0.6667, 0.6667, 0.2356], ["C", 0.8333, 0.0, 0.2356], ["C", 0.6667, 0.1667, 0.2356], ["C", 0.8333, 0.5, 0.2356], ["C", 0.0, 0.8333, 0.2356], ["C", 0.0, 0.3333, 0.2356], ["H", 0.1667, 0.6667, 0.2591], ["H", 0.3333, 0.0, 0.2591], ["H", 0.1667, 0.1667, 0.2591], ["H", 0.3333, 0.5, 0.2591], ["H", 0.5, 0.8333, 0.2591], ["H", 0.5, 0.3333, 0.2591], ["H", 0.6667, 0.6667, 0.2591], ["H", 0.8333, 0.0, 0.2591], ["H", 0.6667, 0.1667, 0.2591], ["H", 0.8333, 0.5, 0.2591], ["H", 0.0, 0.8333, 0.2591], ["H", 0.0, 0.3333, 0.2591], ["O", 0.3541, 0.6767, 0.6373], ["Ga", 0.0929, 0.1555, 0.9386], ["O", 0.8448, 0.1667, 0.6417], ["Dy", 0.2412, 0.7098, 0.7321], ["O", 0.5231, 0.8674, 0.9077], ["Dy", 0.8766, 0.5335, 0.6682], ["O", 0.2397, 0.2215, 0.9083], ["O", 0.31, 0.1816, 0.7571], ["O", 0.8328, 0.1968, 0.9662], ["O", 0.5406, 0.4352, 0.8989], ["O", 0.2329, 0.3112, 0.6913], ["O", 0.0636, 0.5487, 0.6974], ["Ga", 0.247, 0.91, 0.8004], ["O", 0.9921, 0.5551, 0.7528], ["O", 0.3181, 0.1483, 0.6417], ["O", 0.4284, 0.115, 0.8826], ["Ga", 0.2911, 0.4409, 0.8208], ["Ga", 0.4957, 0.8303, 0.6608], ["O", 0.3765, 0.6276, 0.8356], ["O", 0.5031, 0.4039, 0.7184], ["O", 0.1703, 0.8441, 0.9647], ["Ga", 0.9512, 0.4091, 0.7252], ["O", 0.5758, 0.2277, 0.7848], ["O", 0.7255, 0.5245, 0.7693], ["O", 0.7196, 0.2651, 0.9149], ["Ga", 0.7328, 0.409, 0.7987], ["O", 0.2681, 0.7751, 0.879], ["O", 0.0528, 0.3427, 0.7467], ["Dy", 0.4878, 0.9621, 0.8677], ["O", 0.3558, 0.5527, 0.8973], ["O", 0.2249, 0.6269, 0.7813], ["O", 0.6407, 0.927, 0.6895], ["O", 0.675, 0.3353, 0.6431], ["Ga", 0.3854, 0.738, 0.8022], ["Ga", 0.2226, 0.9921, 0.7477], ["Dy", 0.2265, 0.529, 0.6718], ["O", 0.3179, 0.1602, 0.9649], ["O", 0.5049, 0.4895, 0.9612], ["O", 0.8301, 0.6692, 0.6386], ["Ga", 0.007, 0.8081, 0.9416], ["O", 0.0643, 0.6984, 0.9175], ["Dy", 0.8047, 0.8179, 0.6694], ["Ga", 0.2645, 0.6052, 0.8703], ["O", 0.7483, 0.7765, 0.8915], ["O", 0.0692, 0.4953, 0.8646], ["O", 0.0204, 0.5006, 0.6393], ["O", 0.4981, 0.5017, 0.6408], ["Ga", 0.3564, 0.3862, 0.8872], ["O", 0.8062, 0.8241, 0.7631], ["Dy", 0.5549, 0.6642, 0.9284], ["Ga", 0.8356, 0.3591, 0.947], ["Dy", 0.7459, 0.9556, 0.733], ["O", 0.7804, 0.3382, 0.7039], ["O", 0.0084, 0.9934, 0.9639], ["Ga", 0.0404, 0.656, 0.8782], ["O", 0.0797, 0.8719, 0.7781], ["O", 0.8302, 0.6694, 0.6985], ["O", 0.0484, 0.9444, 0.9108], ["Dy", 0.6333, 0.6525, 0.79], ["O", 0.3143, 0.3232, 0.8481], ["O", 0.8787, 0.3716, 0.8046], ["O", 0.1707, 0.3482, 0.6381], ["O", 0.672, 0.3436, 0.9664], ["Dy", 0.1948, 0.0468, 0.8721], ["O", 0.4935, 0.9993, 0.9622], ["O", 0.6972, 0.1157, 0.747], ["O", 0.8353, 0.5476, 0.8727], ["O", 0.3946, 0.899, 0.8208], ["O", 0.9856, 0.9823, 0.6397], ["Dy", 0.6513, 0.331, 0.8721], ["O", 0.0293, 0.8098, 0.8563], ["Dy", 0.0345, 0.1643, 0.667], ["O", 0.1461, 0.8716, 0.7164], ["O", 0.4945, 0.9908, 0.6405], ["Dy", 0.9548, 0.9504, 0.8106], ["Dy", 0.9256, 0.239, 0.8414], ["O", 0.3447, 0.9284, 0.7639], ["Dy", 0.9083, 0.707, 0.743], ["O", 0.996, 0.5009, 0.9637], ["Dy", 0.2993, 0.7957, 0.9333], ["Dy", 0.2765, 0.9508, 0.6733], ["Dy", 0.4058, 0.2574, 0.8045], ["Dy", 0.578, 0.2635, 0.7354], ["O", 0.5573, 0.817, 0.7829], ["O", 0.9132, 0.1077, 0.9164], ["O", 0.2315, 0.0501, 0.8216], ["Ga", 0.8214, 0.705, 0.8622], ["O", 0.6671, 0.8434, 0.9614], ["O", 0.1489, 0.3112, 0.9629], ["O", 0.3406, 0.7951, 0.6864], ["O", 0.6138, 0.4101, 0.8282], ["O", 0.9183, 0.0053, 0.7015], ["Ga", 0.901, 0.9645, 0.893], ["Dy", 0.3004, 0.3834, 0.7368], ["Dy", 0.4896, 0.2859, 0.9373], ["O", 0.4758, 0.1456, 0.6939], ["O", 0.9852, 0.0586, 0.8569], ["Dy", 0.6432, 0.0618, 0.7932], ["O", 0.3512, 0.6693, 0.9615], ["O", 0.7725, 0.7494, 0.8266], ["Ga", 0.0493, 0.4448, 0.7817], ["O", 0.1497, 0.8169, 0.6389], ["O", 0.3334, 0.5823, 0.7181], ["O", 0.4021, 0.4539, 0.7879], ["O", 0.846, 0.0742, 0.8058], ["Dy", 0.6675, 0.1505, 0.672], ["O", 0.6856, 0.1531, 0.8476], ["Dy", 0.4421, 0.3347, 0.6727], ["O", 0.6486, 0.8255, 0.6381], ["O", 0.1071, 0.3467, 0.8093], ["O", 0.842, 0.683, 0.9621], ["Dy", 0.6898, 0.0358, 0.9354]]}, "definitions": "The barrier for holes is the channel's valence edge less the insulator's, and that for electrons is the insulator's conduction edge less the channel's. By our own rule, the glass's valence edge passes over one filled level for every 20 anions, which in oxides usually puts it 0.2 to 0.7 eV under the highest, and with nitrogen can put it further. Its conduction edge passes over up to as many empty levels that are spread over fewer than ten atoms.", "run_times": ["r²SCAN and HSE06 on the channel's crystal in our DFT code (8 atoms): 8 s on 16 vCPUs (Intel Xeon).", "melt, quench and vibrations of the glass with PET-MAD, 6 runs (105 atoms): 1,174 to 2,427 s each on 4 vCPUs (AMD EPYC, Intel Xeon).", "r²SCAN relaxation of the glass in our DFT code, 6 runs (105 atoms): 135 to 325 s each on 16 vCPUs (AMD EPYC, Intel Xeon).", "levels of the glass in our DFT code, once with HSE06 and twice with dielectric-dependent PBE0, 6 runs (105 atoms): 336 to 485 s each on 16 vCPUs (AMD EPYC, Intel Xeon).", "melt and quench of the insulator on the channel with PET-MAD, 10 runs (280 atoms): 1,109 to 2,265 s each on 16 vCPUs (AMD EPYC).", "r²SCAN relaxation of the stack in our DFT code, 10 runs (376 atoms): 251 to 474 s each on 16 vCPUs (AMD EPYC, Intel Xeon)."]}